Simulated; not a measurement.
{"formula": "VNi15Ge4", "space_group": "P4/mmm", "property": "relaxed structure and formation energy", "method": {"name": "r²SCAN", "program": "dft", "known_error": "On alloys and other crystals with few anions or none in our tests, it missed measured formation enthalpies by 0.05 eV per atom and volumes by 1.5% on average. Its competing phases and elements may have used any of our builds. Put on one zero, their energies agreed within 0.13 meV per atom in nine of ten, but about one magnetic run in fifty ended in another state."}, "notes": ["A learned potential took the relaxation's first steps, and DFT finished it. No distortion of lower symmetry was looked for, except any that an order of spins or orbitals brings, so the crystal may be unstable against one.", "The hull is built from a list of measured and predicted phases of these elements, in the same method. Most of those were relaxed by a learned potential and then loosely by DFT, which in a few left the potential's cell as it was.", "In our tests the cohesive energies of 22 transition metals missed by 0.4 eV per atom on average, and a compound carries its elements' errors in proportion.", "The states at the Fermi level are averaged over about 0.1 eV.", "A label such as Ni1 counts that element's sites, in the structure's order.", "The formation energy is relative to bcc V, ferromagnetic fcc Ni and diamond Ge.", "Our list of phases has no other structure of this formula, so none was compared."], "structure": {"cell": {"a": 3.531, "c": 17.631}, "sites": [["V", "1a", 0, 0, 0], ["Ni", "1c", 0.5, 0.5, 0], ["Ni", "2e", 0, 0.5, 0.5], ["Ni", "2h", 0.5, 0.5, 0.1983], ["Ni", "2h", 0.5, 0.5, 0.3993], ["Ni", "4i", 0, 0.5, 0.0972], ["Ni", "4i", 0, 0.5, 0.2991], ["Ge", "2g", 0, 0, 0.2011], ["Ge", "2g", 0, 0, 0.4004]], "relaxed_in": "r²SCAN", "before_relaxation": {"source": "a calculated one from the Alexandria database", "space_group": "P4/mmm", "cell": {"a": 3.575, "c": 17.836}, "sites": [["V", "1a", 0, 0, 0], ["Ni", "1c", 0.5, 0.5, 0], ["Ni", "2e", 0, 0.5, 0.5], ["Ni", "2h", 0.5, 0.5, 0.1981], ["Ni", "2h", 0.5, 0.5, 0.3994], ["Ni", "4i", 0, 0.5, 0.0969], ["Ni", "4i", 0, 0.5, 0.2992], ["Ge", "2g", 0, 0, 0.2012], ["Ge", "2g", 0, 0, 0.4003]]}}, "values": {"formation_energy_eV_per_atom": -0.24, "energy_above_hull_meV_per_atom": 0, "cohesive_energy_eV_per_atom": 4.74, "band_gap_eV": 0.0, "states_at_fermi_level_per_eV_per_atom": 0.26, "unenhanced_sommerfeld_coefficient_mJ_per_K2_per_mol_of_atoms": 0.62, "density_g_per_cm3": 9.23, "volume_Å3_per_atom": 10.99, "magnetic_order": "none", "dimensions_of_bonding": 3, "is_polar": false, "nearest_neighbours_Å": {"Ni–Ni": 2.46, "V–Ni": 2.46, "Ni–Ge": 2.47}, "neighbours": {"V": "12 Ni (8 at 2.46 and 4 at 2.50 Å) [cuboctahedron]", "Ni1": "8 Ni at 2.46 Å and 4 V at 2.50 Å [cuboctahedron]", "Ni2, Ni3, Ni4 and Ni6": "4 Ge at 2.47 to 2.51 Å and 8 Ni at 2.50 to 2.51 Å [cuboctahedron]", "Ni5": "2 V at 2.46 Å, 8 Ni (2 at 2.46, 4 at 2.50 and 2 at 2.51 Å) and 2 Ge at 2.54 Å [cuboctahedron]", "Ge1 and Ge2": "12 Ni at 2.47 to 2.54 Å [cuboctahedron]"}, "shortest_distances_of_other_pairs_Å": {"Ge–Ge": 3.51, "V–V": 3.53, "V–Ge": 3.55}, "lowest_mixture_of_other_formulas": [{"formula": "Ni3Ge", "space_group": "Pm-3m", "share_of_atoms": 0.8, "formation_energy_eV_per_atom": -0.244, "structure_is_from": "the Materials Project"}, {"formula": "VNi3", "space_group": "I4/mmm", "share_of_atoms": 0.2, "formation_energy_eV_per_atom": -0.223, "structure_is_from": "the Materials Project"}], "energy_above_that_mixture_meV_per_atom": 0}, "notes_on_the_results": {"notes": ["The relaxed crystal is itself among the listed phases, one from Alexandria.", "No lower state came from starting with parallel spins."]}, "run_times": {"relaxation_and_ground_state": ["The learned potential PET-OMat, first guess at the structure, which DFT may not use (20 atoms): 13 s on 4 vCPUs (Intel Xeon).", "r²SCAN single point, 2 runs (20 atoms): 16 s (256 k-points, light settings) and 24 s (50 k-points, spin-polarised) on 4 vCPUs (AMD EPYC).", "r²SCAN single point, 3 runs (20 atoms): from 22 s (1,014 k-points) to 57 s (256 k-points, spin-polarised, light settings) on 16 vCPUs, summing to 1.7 min.", "r²SCAN relaxation (20 atoms, 256 k-points, 6 steps): 17 s on 16 vCPUs (AMD EPYC).", "r²SCAN single point with band energies (20 atoms, 256 k-points, bands at 130 k-points): 18 s on 16 vCPUs (AMD EPYC).", "Together these used 40 vCPU-minutes."]}}